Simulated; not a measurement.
{"material": "bilayer InTe", "family": "van der Waals bilayers", "design": {"layer": "InTe"}, "joint": "bilayer InTe", "method": "Two layers in vacuum, at 0 K, with their atoms and lattice relaxed in r²SCAN+rVV10 (PAW, 500 eV, and 700 eV for the lattice). They are also pressed up to 1.2 Å closer and relaxed again, and the lower minimum is kept. Stiffnesses are those between the layers' centres of mass, with each plane of atoms free to move as a whole, and that for shear is the mean of two directions. The parted layers keep the joint's lattice. Where a crystal has two unlike gaps that alternate, only one is calculated. Band gaps are found on a k-mesh, where any spin–orbit shift is r²SCAN's, and any shift to HSE06 is interpolated from a mesh that may be coarser. Energies and forces have no spin–orbit coupling or dipole correction. No other stacking, magnetic order or charge-density wave is sought.", "check_against_measurements": {"summary": "Against the shear modes of few-layer graphene, hBN and 18 stacks of chalcogenides, measured by Raman scattering or pump and probe, the mean shear stiffness was 38% off in a change between two of them, and it met the check's bar only without Bi₂Te₃ (Zhao et al., 2014), which had been set aside beforehand. It was too low in every case, and by 26 to 62% in the tellurides, among them MnBi₂Te₄ (Bartram et al., 2022), the only magnet or ternary, and one crystal's softer direction was threefold off (Froehlicher et al., 2017). Against breathing modes the normal stiffness was too low in 17 of 20 crystals, and most of its error is from Bi₂Te₃ and MnBi₂Te₄, whose measurements others contradict. The gap was 0.15 Å wider on average than 26 bulk crystals' (Crystallography Open Database), or 0.08 Å without the four whose outermost atoms are pnictogens. The work of separation missed its bar, and at 0.19 J/m² off in a change did no better than predicting none.", "properties": {"shear stiffness": {"bar": "met", "least_change_taken_as_resolved": "40%"}, "normal stiffness": {"bar": "missed, with an error in a change of 76% on all 20 crystals, against a bar of 28%, and 104% for predicting no change", "least_change_taken_as_resolved": "80%"}, "gap between the layers": {"bar": "missed, with an error in a change of 0.33 Å, against a bar of 0.15, and 0.64 for predicting no change", "least_change_taken_as_resolved": "0.35 Å"}}, "failed": {"work of separation": "an error in a change of 0.19 J/m², against a bar of 0.10 and 0.19 for predicting no change"}}, "start": "The layers began as they lie in a library's structure of the crystal, which a learned potential had relaxed. The library doesn't list that structure as measured. Their gap began at 3.90 Å. Once relaxed, they were pressed 1.2 Å closer and relaxed again, which led to the same energy, within 0.002 J/m².", "spins": "The calculation has no spin polarisation.", "k_mesh": [15, 15], "values": {"normal_stiffness_GPa_per_nm": 32.2, "breathing_mode_per_cm": 19.0, "breathing_mode_share_of_rigid_motion": 1.0, "shear_stiffness_GPa_per_nm": 11.2, "shear_modes_per_cm": [11.2, 11.2], "gap_between_outermost_nuclei_angstrom": 3.365, "nearest_atoms": "Te–Te", "nearest_distance_angstrom": 4.18, "work_of_separation_J_per_m2": 0.23, "rigid_pull_angstrom_and_J_per_m2": [[-0.361, 0.0308], [-0.181, 0.0066], [-0.001, 0.0], [0.179, 0.0048], [0.359, 0.0164], [0.539, 0.0319], [0.719, 0.049], [0.899, 0.0664], [1.079, 0.0831]], "one_layer_as_it_lies_in_the_joint": {"method": "HSE06 plus r²SCAN's spin–orbit shift", "band_gap_eV": 2.19}, "bilayer": {"method": "HSE06 plus r²SCAN's spin–orbit shift", "band_gap_eV": 1.65}}, "structure_before_relaxing": {"lattice_angstrom": [[4.4032, 0.0, 0.0], [-2.2016, 3.8132, 0.0], [0.0, 0.0, 29.16]], "symbols": ["In", "Te", "In", "Te", "In", "Te", "In", "Te"], "positions_angstrom": [[0.0, 0.0, 11.255], [0.0, 2.542, 12.628], [0.0, 0.0, 8.432], [0.0, 2.542, 7.059], [0.0, 2.542, 17.905], [2.202, 1.271, 16.532], [0.0, 2.542, 20.728], [2.202, 1.271, 22.101]], "layer": [0, 0, 0, 0, 1, 1, 1, 1]}, "structure": {"lattice_angstrom": [[4.3051, 0.0, 0.0], [-2.1526, 3.7284, 0.0], [0.0, 0.0, 29.16]], "symbols": ["In", "Te", "In", "Te", "In", "Te", "In", "Te"], "positions_angstrom": [[0.0, 0.0, 11.514], [0.0, 2.486, 12.897], [0.0, 0.0, 8.735], [0.0, 2.486, 7.353], [0.0, 2.486, 17.647], [2.153, 1.243, 16.262], [0.0, 2.486, 20.426], [2.153, 1.243, 21.808]], "layer": [0, 0, 0, 0, 1, 1, 1, 1]}, "run_times": ["r²SCAN+rVV10 relaxation of the lattice in the DFT code, 2 runs (8 atoms): 120 to 534 s each on 16 vCPUs (Intel Xeon).", "r²SCAN+rVV10 relaxation (8 atoms): 12 s on 16 vCPUs (Intel Xeon).", "r²SCAN+rVV10 relaxation, 2 runs (4 atoms): 23 to 59 s each on 4 vCPUs (Intel Xeon).", "r²SCAN+rVV10 single points, 6 runs (8 atoms): 76 to 329 s each on 16 vCPUs (AMD EPYC, Intel Xeon).", "r²SCAN+rVV10 band edges, 4 runs (4 to 8 atoms): 5 to 25 s each on 16 vCPUs (Intel Xeon).", "r²SCAN spin–orbit band edges, 2 runs (4 to 8 atoms): 44 to 77 s each on 16 vCPUs (AMD EPYC, Intel Xeon).", "HSE06 band edges, 2 runs (4 to 8 atoms): 25 to 82 s each on 16 vCPUs (Intel Xeon)."]}